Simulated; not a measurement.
{"formula": "Fe2CoRh9", "space_group": "P4/mmm", "property": "electric field gradients and quadrupole couplings", "method": {"name": "r²SCAN", "program": "dft", "known_error": "In our tests on 74 crystals, none a known magnet or with a U, 83 quadrupole couplings lay typically 10% from the measured ones, but small ones can be far off, and in four salts with nearly degenerate d orbitals Fe's Mössbauer splittings were mostly 1.6 to 3 times too large."}, "notes": ["The gradients are for atoms at rest. Vzz is the tensor's principal value of largest size. A coupling is the size of eQVzz/h, for the isotope's tabulated quadrupole moment Q (Stone, IAEA, INDC(NDS)-0833, 2021). A site's number counts its element's sites in the structure's order.", "The gradients are those of the magnetic state, whose order, uneven filling of the orbitals or slight distortion can give a site a gradient or an asymmetry that the structure's symmetry forbids. Where it makes a site's atoms differ, the largest is given. An NQR line leaves out the hyperfine field of that order, which would split it.", "The remaining notes are on the crystal's structure and ground state.", "r²SCAN puts the magnetic metals Cr, Fe and Co too low in energy beside many of their compounds, so one that has been made can seem unstable, most of all where that element is among its competing phases.", "r²SCAN can give a metal moments that are too large, or that the real one lacks, and can choose the wrong order."], "caution": "Some of these results are doubtful; see the notes after them.", "values": {"sites": {"Fe": {"Vzz_1e21_V_per_m2": -0.26, "asymmetry": 0.0}, "Co": {"Vzz_1e21_V_per_m2": 0.96, "asymmetry": 0.0, "Vzz_axis": "along c", "isotope": "59Co", "quadrupole_coupling_size_MHz": 9.74, "highest_NQR_line_MHz": 2.09}, "Rh1": {"Vzz_1e21_V_per_m2": 1.58, "asymmetry": 0.0}, "Rh2": {"Vzz_1e21_V_per_m2": -1.23, "asymmetry": 0.6}, "Rh3": {"Vzz_1e21_V_per_m2": -0.54, "asymmetry": 0.0}, "Rh4": {"Vzz_1e21_V_per_m2": 0.82, "asymmetry": 0.45}}}, "structure": {"cell": {"a": 3.77, "c": 11.323}, "sites": [["Fe", "2g", 0, 0, 0.3335], ["Co", "1a", 0, 0, 0], ["Rh", "1c", 0.5, 0.5, 0], ["Rh", "2e", 0, 0.5, 0.5], ["Rh", "2h", 0.5, 0.5, 0.3333], ["Rh", "4i", 0, 0.5, 0.1648]], "relaxed_in": "r²SCAN", "starting_structure": "a calculated one from the Alexandria database"}, "ground_state": {"method": "r²SCAN", "program": "dft", "energy_above_hull_meV_per_atom": 25, "magnetic_order": "antiferromagnetic", "kind_of_order_is_decided_in_this_method": false}, "notes_on_the_results": {"notes": ["By Löwdin's projections, Co's d orbitals hold 7.53 electrons, and dxy + dx²−y² − (dxz + dyz)/2 − dz² is +0.03, with z along the axis of Vzz. These counts move charge from anions to cations, so they compare only between sites with like neighbours, and to about 0.03 electron. A positive imbalance makes Vzz more positive, but uneven p orbitals, which aren't counted, often outweigh it.", "At Fe, Rh1, Rh2, Rh3 and Rh4, a coarser mesh of k-points may change the gradient by up to a quarter, or by 0.04 × 10²¹ V/m² where it is small.", "The remaining notes are on the crystal's structure and ground state.", "The magnetic order is undecided, since the lowest states are too close to rank with confidence."]}, "run_times": {"this_property": ["r²SCAN single point with electric field gradients (24 atoms, 576 k-points, spin-polarised): 75 s on 16 vCPUs (AMD EPYC).", "r²SCAN single point with electric field gradients (24 atoms, 507 k-points, spin-polarised): 5.0 min on 32 vCPUs (AMD EPYC).", "r²SCAN single point (24 atoms, 392 k-points, spin-polarised): 2.5 min on 16 vCPUs (Intel Xeon).", "Together these used 3.7 vCPU-hours."]}}